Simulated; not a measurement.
{"formula": "CdGeAs2", "space_group": "I-42d", "property": "relaxed structure and ground state", "method": {"name": "BEEF-vdW", "program": "VASP 6.6.1", "in_general": "The crystal is relaxed with density functional theory in VASP, a plane-wave PAW code, using BEEF-vdW, a nonlocal van der Waals functional that was trained on molecules, solids and surfaces, with spin. DFT starts from a learned potential's guess (PET-MAD or PET-OMat) where that lies near the starting structure, and from the starting structure too where the guess goes far. A few collinear magnetic orders are tried wherever a moment survives, and the relaxation keeps the starting symmetry unless such an order lowers it. All this is at 0 K, for perfectly ordered crystals, without zero-point energy, spin–orbit coupling or a Hubbard U. VASP gives the energies, forces and stresses, and our own optimiser moves the atoms and the cell, with the stress corrected for the finite cutoff."}, "structure": {"cell": {"a": 6.107, "c": 11.54}, "sites": [["Cd", "4a", 0, 0, 0], ["Ge", "4b", 0, 0, 0.5], ["As", "8d", 0.278, 0.25, 0.125]], "relaxed_in": "BEEF-vdW", "starting_structure": "a calculated one from the Materials Project", "before_relaxation": {"space_group": "I-42d", "cell": {"a": 5.978, "c": 11.329}, "sites": [["Cd", "4a", 0, 0, 0], ["Ge", "4b", 0, 0, 0.5], ["As", "8d", 0.2788, 0.25, 0.125]]}}, "values": {"volume_Å3_per_atom": 26.9, "density_g_per_cm3": 5.17, "formation_energy_eV_per_atom": -0.086, "band_gap_eV": 0.0, "magnetic_order": "none"}, "notes_on_the_results": {"notes": ["Relaxed CdGeAs₂: space group I-42d, 8 atoms in the primitive cell, 26.90 Å³ per atom, 5.17 g/cm³", "Neighbours: Cd has 4 As at 2.70 Å [CdAs₄ tetrahedron, angles 107 to 115°]. Ge has 4 As at 2.50 Å [GeAs₄ tetrahedron]. As has 2 Ge at 2.50 Å and 2 Cd at 2.70 Å.", "Formation energy: −0.086 eV per atom, from hcp Cd (space group P6_3/mmc), Ge (space group Fd-3m) and grey As (space group R-3m).", "Magnetism: no moments survive from a start with parallel spins.", "Band gap (BEEF-vdW): none, or under 0.05 eV, as the valence and conduction bands touch or nearly do. They are at most 0.02 eV apart, and the search goes no further. The density of states at the Fermi level, averaged over about 0.1 eV, is under 0.02 per eV per atom."]}, "run_times": {"this_calculation": ["VASP, BEEF-vdW single point, 3 runs (8 atoms): from 48 s (3×3×3 k-mesh, spin-polarised, light settings) to 79 s (128 k-points) on 16 vCPUs, summing to 3.4 min.", "The learned potential PET-OMat, finite-difference Hessian to precondition DFT's relaxation (8 atoms): 9 s on 4 vCPUs (AMD EPYC).", "VASP, BEEF-vdW relaxation (8 atoms, 75 k-points, 3 steps): 2.0 min on 16 vCPUs (AMD EPYC).", "VASP, BEEF-vdW single point with band energies (8 atoms, 5×5×5 k-mesh, bands at 325 k-points): 6.7 min on 16 vCPUs (AMD EPYC).", "Together these used 3.2 vCPU-hours."]}}